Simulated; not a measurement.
{"formula": "Zr2NiAsP", "space_group": "P6_3/mmc", "property": "phonon-limited electrical resistivity", "method": {"name": "Harmonic phonons and their coupling to the electrons by linear response in r²SCAN, without spin–orbit coupling, and then the Boltzmann equation, whose result our own script scales to the converged plasma energy", "program": "dft", "known_error": "In our tests it gave 0.35 to 1.6 times the measured resistivities of 37 compounds, and typically 0.85 times."}, "notes": ["The mesh of phonons stands for a supercell 11 Å wide. The electrons' smearing of 0.4 eV, with which the phonons were calculated, can hide a weak charge-density wave. For the sums over the Fermi surface, the phonons and their coupling were interpolated onto a much denser mesh.", "The resistivity that is given without an axis is the inverse of the conductivity's mean over directions, the mean free path is a mean too, and the plasma energy a root mean square.", "In our tests on 20 superconductors, λ in r²SCAN was typically 1.5 times the value inferred from experiment."], "caution": "Some of these results are doubtful; see the notes after them.", "structure": {"cell": {"a": 3.79, "c": 13.451}, "sites": [["Zr", "4f", "1/3", "2/3", 0.6163], ["Ni", "2b", 0, 0, 0.25], ["As", "2a", 0, 0, 0], ["P", "2c", "1/3", "2/3", 0.25]], "relaxed_in": "r²SCAN", "starting_structure": "a calculated one, made by putting other elements into a structure from the Materials Project or the Crystallography Open Database and relaxing it with the learned potential PET-OMat"}, "values": {"resistivity_300K_microohm_cm": 43, "resistivity_by_axis_300K_microohm_cm": {"a": 46, "c": 39}, "resistivity_rise_300K_percent_per_K": 0.37, "resistivity_77K_microohm_cm": 6.3, "resistivity_of_8nm_wire_along_best_of_three_axes_300K_microohm_cm": 81, "current_weighted_mean_free_path_300K_nm": 11, "drude_lifetime_300K_fs": 21, "electronic_thermal_conductivity_by_wiedemann_franz_300K_W_per_m_K": 17, "plasma_energy_eV": 2.3, "plasma_energy_by_axis_eV": {"a": 2.2, "c": 2.5}, "root_mean_square_fermi_speed_1e6_m_per_s": 0.46, "states_of_both_spins_at_fermi_level_per_eV_per_atom": 0.16, "electron_phonon_coupling_lambda": 0.19, "transport_electron_phonon_coupling": 0.2, "phonon_energy_below_which_half_of_the_transport_coupling_lies_meV": 19, "phonon_energy_below_which_half_of_the_resistivity_at_77K_lies_meV": 15}, "ground_state": {"method": "r²SCAN", "program": "dft", "energy_above_hull_meV_per_atom": 0, "magnetic_order": "none"}, "notes_on_the_results": {"notes": ["In μΩ cm, the resistivity is 1207 times the transport coupling, λ_tr, over the square of the plasma energy in eV, times 0.95 for how fully 300 K excites the phonons, and times 1.01 for the rest: the current favours the states that scatter least, and the bands change within kT of the Fermi level. The rise with temperature and the value at 77 K are by Ziman's formula, which at 77 K lay 10 to 80% above the full Boltzmann equation in our tests.", "The wire is a square one along c, the best of three directions at right angles, whose walls scatter every electron diffusely. Wires in other directions may differ: in our two tests on cubic metals, they gave up to 7% more in NiAl, and about twice as much in ReO₃.", "The mean free path isn't scaled to the converged plasma energy, and its convergence with the mesh for the Fermi surface wasn't checked. With an eighth of the points on the mesh for the Fermi surface, the resistivity comes out within 1%, and the wire's differs by under 1%. The full mesh's density of states is within 3% of the converged one. The phonons' own mesh wasn't refined. The phonons were calculated directly at none of the wavevectors that would double the primitive cell, so an instability there could be missed."]}, "run_times": {"this_property": ["r²SCAN single point, 2 runs (10 atoms): 5 s (72 k-points) and 13 s (676 k-points) on 4 vCPUs (Intel Xeon).", "r²SCAN relaxation (10 atoms, 300 k-points, 2 steps): 9 s on 4 vCPUs (Intel Xeon).", "r²SCAN DFPT electron–phonon coupling with its ground state, Boltzmann resistivity and Eliashberg equations (10 atoms, 243 k-points, 9-point q-mesh, 4,608-point fine k- and q-mesh): 27 min on 60 vCPUs (Intel Xeon).", "Together these used 27 vCPU-hours."]}}